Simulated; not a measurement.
{"formula": "Y2PdTe", "space_group": "Cmcm", "property": "plasma frequency and Fermi velocity", "method": {"name": "r²SCAN+rVV10", "program": "The DFT code and BoltzTraP2 26.3.1", "known_error": "In our tests on 28 metals, its plasma frequencies missed the measured ones by 13% in the median and were mostly too high, most of all in the magnets Fe and FeSn, at 1.7 and 2.6 times the measured."}, "notes": ["BoltzTraP2 interpolated the bands from 440 irreducible k-points. The sums over the Fermi surface are at 300 K, without spin–orbit coupling. The plasma frequency is Drude's, unscreened. All electrons are taken to have one mean free path λ, which isn't calculated. Correlations that make electrons heavier are left out."], "values": {"plasma_frequency_eV": 2.73, "rms_fermi_velocity_1e5_m_per_s": 3.14, "resistivity_times_mean_free_path_1e-16_ohm_m2": 22.4, "lowest_plasma_frequency_eV": 1.63, "highest_plasma_frequency_eV": 3.5, "resistivity_times_mean_free_path_along_best_axis_1e-16_ohm_m2": 14.1, "resistivity_times_mean_free_path_along_worst_axis_1e-16_ohm_m2": 56.6}, "structure": {"cell": {"a": 4.001, "b": 22.852, "c": 4.495}, "sites": [["Y", "4c", 0, 0.0573, 0.25], ["Y", "4c", 0, 0.336, 0.25], ["Pd", "4c", 0, 0.4602, 0.25], ["Te", "4c", 0, 0.1944, 0.25]], "relaxed_in": "r²SCAN+rVV10", "starting_structure": "a calculated one from the Alexandria database"}, "ground_state": {"method": "r²SCAN+rVV10", "program": "dft", "energy_above_hull_meV_per_atom": 39, "magnetic_order": "none"}, "notes_on_the_results": {"notes": ["The plasma frequency is 3.50 eV along a, 2.73 along c and 1.63 along b, with a root mean square of 2.73. On their own k-mesh, these sums have 0.75 states per eV and atom at the Fermi level.", "The resistivity times λ is 14.1 × 10⁻¹⁶ Ω m² along a, 22.1 along c and 56.6 along b, with a harmonic mean of 22.4."]}, "run_times": {"this_property": ["r²SCAN+rVV10 single point with band energies, 5 runs (8 atoms, 240 k-points): from 8 s (bands at 85 k-points) to 21 s (bands at 320 k-points) on 16 vCPUs (AMD EPYC), summing to 69 s.", "BoltzTraP2, band interpolation and Boltzmann transport, 3 runs (8 atoms, 4 bands): from 3 s (85 irreducible k-points) to 4 s (440 irreducible k-points) on 4 vCPUs (AMD EPYC), summing to 10 s.", "Together these used 19 vCPU-minutes."]}}